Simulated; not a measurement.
{"series": "the step H in the O vacancy → the vacancy + H on a nearby anion, in a cell of charge +1, at the O vacancy of amorphous Al₂O₃ in a stack of amorphous Al₂O₃ on bixbyite In₂O₃(001), by its depth at interface 2, bixbyite In₂O₃(001) over amorphous Al₂O₃", "what_changes": "its depth, and with it the local bonds and strain, which differ from site to site", "about": "These values are gathered from the members' own records, and the series may have further members that aren't given here. A pair of members is compared in the methods that have both. The methods disagree on it if two put it in opposite orders, each by more than any stated margin, and it's otherwise too close to tell if one is within that margin. Signs are counted likewise. A percentage is null where the mean size is within the margin. Agreement between methods doesn't show that they're right.", "quantities": [{"quantity": "the barrier from the start, in eV", "methods_and_checks": ["Plane-wave PAW DFT, with waves that fade out about a cutoff of 510 eV and end at 561, the one k-point (¼, ¼, ¼) and 0.01 eV of Gaussian smearing. A learned potential proposed each route, and r²SCAN and HSE06 each relaxed its ends and its elastic band, unless a member's note says otherwise. The other hybrids are single points on HSE06's path, and the other functionals on r²SCAN's. Each member has its own lowest route, so the partner atoms can differ, as well as what the series changes. A route has a start and an end. Each is this route's own local minimum, with the reactants or the products side by side, and their lowest form can lie well under it. Against 10 measured activation energies of H₂'s reaction with dangling bonds and of the H's loss, with zero-point terms, HSE06 was 0.35 eV off on average (16% of their size). That missed our marks, but beat predicting no change between like cases. The others' mean misses were: HISS 0.36 eV (17%), r²SCAN 0.39 eV (18%). At the Si and Ge of a channel, its barriers counted from H₂ in the gas were on average 0.33 eV too low (21%), and its energies to free an H atom 0.48 eV too high (18%). Some of the measured barriers count from H₂ dissolved in the oxide, which could move that first error by 0.1 eV (6%) either way. Those are all in Si, SiGe, SiC or SiO₂, and no other material's, passivant's or step's energy was checked. On amorphous Al₂O₃ on bixbyite In₂O₃(001): The disorder of so small a cell leaves a built-in field of about 0.5 V/nm in the film, in HSE06, which shifts its levels with depth."], "members": [{"member": "at a depth of 0.0 Å (O177, which was bonded to two Al and two In)", "note": "In r²SCAN another route's end, with the products placed otherwise, lies 0.37 eV under this one's, so the barrier from there is that much higher. The two paths differ in whether Al132–O175 changes, so some of the functionals' spread may come from that.", "HSE06": 1.89, "HISS": 2.14, "r²SCAN": 1.86}, {"member": "at a depth of 1.1 Å (O167, which was bonded to three Al and one In)", "note": "In HSE06 and r²SCAN the program warned that an end may lie above its minimum, which would make the barrier from it too low. In HSE06 and r²SCAN the path passes a well of at least 0.61 eV, so it is more than one step, and only one of its tops was climbed. In HSE06 the path dips at least 0.05 eV under its start on that side of the top, so the barrier from that dip is higher. In r²SCAN another route's end, with the products placed otherwise, lies 0.37 eV under this one's, so the barrier from there is that much higher. The two paths differ in whether In7–O108 changes, so some of the functionals' spread may come from that.", "HSE06": 1.63, "HISS": 1.95, "r²SCAN": 1.73}, {"member": "at a depth of 1.9 Å (O111, which was bonded to three Al)", "note": "The two paths differ in whether Al150–O196 changes, so some of the functionals' spread may come from that.", "HSE06": 2.19, "HISS": 2.57, "r²SCAN": 2.18}, {"member": "at a depth of 5.1 Å (O222, which was bonded to three Al)", "note": "In r²SCAN the program warned that an end may lie above its minimum, which would make the barrier from it too low. In r²SCAN the end lies under 0.03 eV below the top, and so is hardly a minimum. In r²SCAN another route's end, with the products placed otherwise, lies 0.55 eV under this one's, so the barrier from there is that much higher.", "HSE06": 2.47, "HISS": 2.69, "r²SCAN": 2.63}], "agreement": {"margin": 0.05, "all methods": {"on_each_member's_sign": {"agree": 4, "disagree": 0}, "on_each_pair's_order": {"agree": 6, "disagree": 0}}, "HISS against HSE06": {"on_each_member's_sign": {"agree": 4, "disagree": 0}, "on_each_pair's_order": {"agree": 6, "disagree": 0}, "mean_difference": 0.292, "mean_absolute_difference_as_percent_of_the_mean_size": 14.3, "mean_absolute_difference_in_changes_between_members_as_percent_of_their_mean_size": 19.5}, "r²SCAN against HSE06": {"on_each_member's_sign": {"agree": 4, "disagree": 0}, "on_each_pair's_order": {"agree": 6, "disagree": 0}, "mean_difference": 0.055, "mean_absolute_difference_as_percent_of_the_mean_size": 3.7, "mean_absolute_difference_in_changes_between_members_as_percent_of_their_mean_size": 24.1}}}, {"quantity": "the reverse barrier, in eV", "methods_and_checks": ["Plane-wave PAW DFT, with waves that fade out about a cutoff of 510 eV and end at 561, the one k-point (¼, ¼, ¼) and 0.01 eV of Gaussian smearing. A learned potential proposed each route, and r²SCAN and HSE06 each relaxed its ends and its elastic band, unless a member's note says otherwise. The other hybrids are single points on HSE06's path, and the other functionals on r²SCAN's. Each member has its own lowest route, so the partner atoms can differ, as well as what the series changes. A route has a start and an end. Each is this route's own local minimum, with the reactants or the products side by side, and their lowest form can lie well under it. Against 10 measured activation energies of H₂'s reaction with dangling bonds and of the H's loss, with zero-point terms, HSE06 was 0.35 eV off on average (16% of their size). That missed our marks, but beat predicting no change between like cases. The others' mean misses were: HISS 0.36 eV (17%), r²SCAN 0.39 eV (18%). At the Si and Ge of a channel, its barriers counted from H₂ in the gas were on average 0.33 eV too low (21%), and its energies to free an H atom 0.48 eV too high (18%). Some of the measured barriers count from H₂ dissolved in the oxide, which could move that first error by 0.1 eV (6%) either way. Those are all in Si, SiGe, SiC or SiO₂, and no other material's, passivant's or step's energy was checked. On amorphous Al₂O₃ on bixbyite In₂O₃(001): The disorder of so small a cell leaves a built-in field of about 0.5 V/nm in the film, in HSE06, which shifts its levels with depth."], "members": [{"member": "at a depth of 0.0 Å (O177, which was bonded to two Al and two In)", "note": "In r²SCAN another route's end, with the products placed otherwise, lies 0.37 eV under this one's, so the barrier from there is that much higher. The two paths differ in whether Al132–O175 changes, so some of the functionals' spread may come from that.", "HSE06": 1.06, "HISS": 1.14, "r²SCAN": 0.95}, {"member": "at a depth of 1.1 Å (O167, which was bonded to three Al and one In)", "note": "In HSE06 and r²SCAN the program warned that an end may lie above its minimum, which would make the barrier from it too low. In HSE06 and r²SCAN the path passes a well of at least 0.61 eV, so it is more than one step, and only one of its tops was climbed. In HSE06 the path dips at least 0.05 eV under its start on that side of the top, so the barrier from that dip is higher. In r²SCAN another route's end, with the products placed otherwise, lies 0.37 eV under this one's, so the barrier from there is that much higher. The two paths differ in whether In7–O108 changes, so some of the functionals' spread may come from that.", "HSE06": 0.89, "HISS": 0.94, "r²SCAN": 0.89}, {"member": "at a depth of 5.1 Å (O222, which was bonded to three Al)", "note": "In r²SCAN the program warned that an end may lie above its minimum, which would make the barrier from it too low. In r²SCAN the end lies under 0.03 eV below the top, and so is hardly a minimum. In r²SCAN another route's end, with the products placed otherwise, lies 0.55 eV under this one's, so the barrier from there is that much higher.", "HSE06": 0.04, "HISS": 0.05, "r²SCAN": 0.02}], "agreement": {"margin": 0.05, "all methods": {"on_each_member's_sign": {"agree": 2, "disagree": 0, "too_close_to_tell": 1}, "on_each_pair's_order": {"agree": 3, "disagree": 0}}, "HISS against HSE06": {"on_each_member's_sign": {"agree": 2, "disagree": 0, "too_close_to_tell": 1}, "on_each_pair's_order": {"agree": 3, "disagree": 0}, "mean_difference": 0.0467, "mean_absolute_difference_as_percent_of_the_mean_size": 7.0, "mean_absolute_difference_in_changes_between_members_as_percent_of_their_mean_size": 6.9}, "r²SCAN against HSE06": {"on_each_member's_sign": {"agree": 2, "disagree": 0, "too_close_to_tell": 1}, "on_each_pair's_order": {"agree": 3, "disagree": 0}, "mean_difference": -0.0433, "mean_absolute_difference_as_percent_of_the_mean_size": 6.5, "mean_absolute_difference_in_changes_between_members_as_percent_of_their_mean_size": 10.8}}}, {"quantity": "the reaction energy, in eV", "methods_and_checks": ["Plane-wave PAW DFT, with waves that fade out about a cutoff of 510 eV and end at 561, the one k-point (¼, ¼, ¼) and 0.01 eV of Gaussian smearing. A learned potential proposed each route, and r²SCAN and HSE06 each relaxed its ends and its elastic band, unless a member's note says otherwise. The other hybrids are single points on HSE06's path, and the other functionals on r²SCAN's. Each member has its own lowest route, so the partner atoms can differ, as well as what the series changes. A route has a start and an end. Each is this route's own local minimum, with the reactants or the products side by side, and their lowest form can lie well under it. Against 10 measured activation energies of H₂'s reaction with dangling bonds and of the H's loss, with zero-point terms, HSE06 was 0.35 eV off on average (16% of their size). That missed our marks, but beat predicting no change between like cases. The others' mean misses were: HISS 0.36 eV (17%), r²SCAN 0.39 eV (18%). At the Si and Ge of a channel, its barriers counted from H₂ in the gas were on average 0.33 eV too low (21%), and its energies to free an H atom 0.48 eV too high (18%). Some of the measured barriers count from H₂ dissolved in the oxide, which could move that first error by 0.1 eV (6%) either way. Those are all in Si, SiGe, SiC or SiO₂, and no other material's, passivant's or step's energy was checked. On amorphous Al₂O₃ on bixbyite In₂O₃(001): The disorder of so small a cell leaves a built-in field of about 0.5 V/nm in the film, in HSE06, which shifts its levels with depth."], "members": [{"member": "at a depth of 0.0 Å (O177, which was bonded to two Al and two In)", "note": "In r²SCAN another route's end, with the products placed otherwise, lies 0.37 eV under this one's, so the barrier from there is that much higher. The two paths differ in whether Al132–O175 changes, so some of the functionals' spread may come from that.", "HSE06": 0.83, "HISS": 1.0, "r²SCAN": 0.92}, {"member": "at a depth of 1.1 Å (O167, which was bonded to three Al and one In)", "note": "In HSE06 and r²SCAN the program warned that an end may lie above its minimum, which would make the barrier from it too low. In HSE06 and r²SCAN the path passes a well of at least 0.61 eV, so it is more than one step, and only one of its tops was climbed. In HSE06 the path dips at least 0.05 eV under its start on that side of the top, so the barrier from that dip is higher. In r²SCAN another route's end, with the products placed otherwise, lies 0.37 eV under this one's, so the barrier from there is that much higher. The two paths differ in whether In7–O108 changes, so some of the functionals' spread may come from that.", "HSE06": 0.74, "HISS": 1.0, "r²SCAN": 0.84}, {"member": "at a depth of 5.1 Å (O222, which was bonded to three Al)", "note": "In r²SCAN the program warned that an end may lie above its minimum, which would make the barrier from it too low. In r²SCAN the end lies under 0.03 eV below the top, and so is hardly a minimum. In r²SCAN another route's end, with the products placed otherwise, lies 0.55 eV under this one's, so the barrier from there is that much higher.", "HSE06": 2.43, "HISS": 2.64, "r²SCAN": 2.62}], "agreement": {"margin": 0.05, "all methods": {"on_each_member's_sign": {"agree": 3, "disagree": 0}, "on_each_pair's_order": {"agree": 2, "disagree": 0, "too_close_to_tell": 1}}, "HISS against HSE06": {"on_each_member's_sign": {"agree": 3, "disagree": 0}, "on_each_pair's_order": {"agree": 2, "disagree": 0, "too_close_to_tell": 1}, "mean_difference": 0.213, "mean_absolute_difference_as_percent_of_the_mean_size": 16.0, "mean_absolute_difference_in_changes_between_members_as_percent_of_their_mean_size": 5.3}, "r²SCAN against HSE06": {"on_each_member's_sign": {"agree": 3, "disagree": 0}, "on_each_pair's_order": {"agree": 3, "disagree": 0}, "mean_difference": 0.127, "mean_absolute_difference_as_percent_of_the_mean_size": 9.5, "mean_absolute_difference_in_changes_between_members_as_percent_of_their_mean_size": 5.9}}}]}